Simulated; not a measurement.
{"material": "amorphous Si₇₈B₂₂ oxynitride with 45% N", "nominal_atomic_percent": {"B": 8.65, "N": 27.3, "O": 33.37, "Si": 30.67}, "how_its_cells_were_made": "The learned potential PET-MAD-S 1.6 cooled 6 melts of about 100 atoms (starting temperature 4000 to 4400 K) at 110 to 120 K/ps, with its pressure corrected to DFT's, to 45% of their starting temperature, and then to 300 K in a few ps. VASP, in r²SCAN+rVV10 without spin, then relaxed each glass's atoms and volume at 0 K. Springs kept the hot anions from pairing. So fast a quench leaves more disorder than a real glass has, and the composition may really crystallise or unmix.", "caution": "Some of these results are doubtful; see the notes after them.", "cell": "Number 4 of 6. One cell's values scatter about the glass's.", "atoms_in_the_cell": {"B": 9, "N": 27, "O": 33, "Si": 30}, "structure": {"method": "A learned potential's quench, last relaxed in r²SCAN+rVV10 by our DFT code.", "cubic_cell_side_angstrom": 10.559, "positions_angstrom": {"B": [[4.8, 8.49, 1.04], [7.15, 5.65, 4.31], [6.77, 9.3, 1.94], [6.67, 2.4, 4.6], [8.68, 10.25, 2.99], [10.44, 8.83, 4.04], [10.47, 4.8, 6.99], [7.25, 7.39, 8.4], [9.68, 0.8, 9.32]], "N": [[1.74, 0.18, 1.55], [3.59, 9.23, 3.19], [7.24, 7.99, 2.23], [8.91, 10.16, 8.95], [10.34, 5.64, 8.17], [0.71, 8.34, 9.48], [2.58, 10.43, 5.59], [8.51, 6.2, 3.97], [1.79, 1.95, 3.76], [9.06, 9.15, 3.82], [4.55, 0.75, 7.38], [5.9, 3.13, 0.43], [0.0, 5.71, 5.88], [6.1, 7.29, 7.62], [8.31, 7.63, 9.07], [1.4, 7.84, 1.85], [5.06, 7.09, 1.01], [2.46, 5.65, 0.81], [9.62, 0.78, 2.75], [5.89, 2.73, 5.82], [0.81, 5.2, 3.2], [1.66, 3.08, 1.63], [10.44, 1.16, 5.53], [6.05, 5.9, 3.4], [3.09, 9.64, 8.41], [3.57, 6.93, 9.08], [10.02, 6.36, 0.47]], "O": [[7.13, 1.33, 7.91], [4.22, 4.56, 4.82], [7.11, 9.6, 6.82], [6.22, 2.69, 3.33], [10.17, 1.06, 10.56], [5.87, 5.41, 9.47], [1.76, 1.46, 7.45], [7.44, 10.38, 2.42], [7.91, 1.83, 4.73], [0.55, 4.07, 10.03], [5.29, 3.0, 8.44], [8.41, 4.37, 9.73], [4.31, 1.06, 10.01], [9.95, 8.3, 7.13], [7.22, 5.38, 1.14], [3.23, 3.45, 10.01], [5.6, 9.54, 1.26], [3.44, 8.64, 0.6], [9.95, 3.24, 3.73], [0.26, 7.55, 4.26], [4.68, 5.11, 7.15], [4.63, 8.74, 5.81], [0.13, 3.49, 6.78], [6.84, 5.09, 5.52], [6.87, 8.0, 4.93], [6.03, 9.82, 9.14], [3.24, 6.4, 3.26], [4.09, 1.74, 2.03], [9.98, 9.25, 1.07], [9.9, 1.69, 8.33], [1.8, 7.48, 7.15], [4.37, 4.27, 2.25], [0.87, 9.77, 3.93]], "Si": [[9.91, 5.22, 9.82], [4.55, 10.46, 8.9], [4.97, 6.17, 8.33], [1.87, 6.26, 2.34], [5.24, 2.91, 2.04], [10.53, 0.22, 1.34], [0.19, 7.82, 0.58], [5.4, 4.38, 5.89], [2.26, 8.13, 8.58], [10.22, 6.01, 4.28], [6.17, 8.41, 6.29], [4.65, 2.65, 9.89], [4.44, 5.34, 3.45], [3.58, 6.76, 0.2], [9.64, 8.61, 8.72], [0.24, 1.93, 7.04], [2.91, 0.34, 7.18], [7.35, 10.33, 8.26], [6.92, 4.5, 10.39], [9.45, 1.76, 4.18], [1.95, 4.07, 0.26], [3.59, 9.37, 4.77], [0.91, 3.46, 3.13], [1.28, 0.6, 4.7], [0.25, 6.9, 7.07], [2.43, 9.21, 1.99], [2.46, 1.66, 2.17], [5.75, 1.94, 7.31], [7.99, 7.83, 3.76], [6.44, 6.55, 1.86]]}}, "density": {"method": "The volume that VASP's r²SCAN+rVV10 gave after the learned potential's quench.", "known_error": "It was 4% from the measured density (root mean square) in 45 oxide glasses and dense films.", "g_per_cm3": 2.6}, "thermal_conductivity": {"method": "Calculated by the harmonic theory of Allen and Feldman, in r²SCAN+rVV10 without spin, by our plane-wave PAW DFT code. That relaxed the cell's atoms again at its volume, to 0.003 eV/Å, and found its force constants by perturbation theory, at 500 eV and Γ. They were interpolated to 4×4×4 wavevectors, with the long-ranged forces of the Born charges. A mode's diffusivity sums its couplings to the others by the heat flux, and we gave that sum's delta function a Gaussian's standard deviation of 1.8 meV, which is four spacings of the lower half of the modes. The modes have Bose–Einstein statistics, and the structure is frozen at every temperature. Anharmonicity, the long free paths of sound waves, any electrons' heat and a film's interfaces are left out.", "known_error": "It usually reads low, and it failed its check on films. For about 55 bulk oxide glasses at room temperature, it gave a median 0.8 of the measured value, and 0.65 to 1.1 for eight in ten. About a quarter of those were measured as diffusivities, which we multiplied by our own heat capacities. For 19 oxide and nitride films the median was 0.8 too, but that range was 0.5 to 1.6, and it predicted the changes between one laboratory's films no better than assuming none. In–Zn and In–Ga–Zn oxides read 0.45 to 0.75, and no oxide of Hf or Zr could be checked. Other temperatures are nearly unchecked, and the cold values can be much lower still, as Si₃N₄'s was at 100 K.", "at_300_k_w_per_m_k": 1.06, "along_x_y_and_z_at_300_k_w_per_m_k": [1.1, 1.0, 1.1], "by_temperature_w_per_m_k": {"100 K": 0.439, "150 K": 0.669, "200 K": 0.841, "250 K": 0.968, "300 K": 1.06, "400 K": 1.2, "500 K": 1.28, "600 K": 1.33}}, "dielectric_response": {"method": "Perturbation theory in r²SCAN+rVV10 by our DFT code, on a shifted 2×2×2 mesh, with the ions' part from the harmonic modes at Γ. One soft mode can dominate that part in a cell.", "known_error": "These weren't themselves checked against measurements. In 356 oxide cells both constants were a median 2% above those of a method in VASP, whose static constant erred by about 25% against measured oxides. That one was 1.6 to 1.8 times too high for five of nine films with much La or Zr, and only 0.4 to 0.6 of the four highest measured constants, those of Nb₂O₅, SrTa₂O₆, LaLuO₃ and a bismuth borate.", "electronic_dielectric_constant": 2.99, "static_dielectric_constant": 5.72, "mean_born_charges_e": {"B": 2.15, "N": -2.12, "O": -1.82, "Si": 3.26}}, "notes_on_the_results": {"caution": ["In this cell, as last relaxed in r²SCAN+rVV10 by our DFT code, boron has only two neighbours within 2 Å at 1 of 9 sites. The learned potential's fast quench often leaves such atoms, which a real glass needn't have. In r²SCAN+rVV10, cells with them typically have a harmonic mode at 1,800 to 2,100 cm⁻¹, which cells without them lack."]}, "run_times": ["r²SCAN+rVV10 relaxation, perturbation theory with a field and Allen–Feldman sums in our DFT code (99 atoms): 352 s on 16 vCPUs (AMD EPYC)."]}